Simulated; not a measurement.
{"formula": "Cs2AgAsBr6", "space_group": "Fm-3m", "property": "Bader charges", "method": {"name": "r²SCAN+rVV10, with Bader's analysis of the density", "program": "our DFT code", "known_error": "In our tests on over 100 crystals, our DFT code's and VASP's mean charges of an element differed by 0.01 e in the median, and by about 0.3 e at most, in perchlorates, where our DFT code's match a calculation with all the electrons."}, "notes": ["A Bader charge is not an oxidation state: in a salt it's usually smaller, and in an alloy it also counts how the atoms share the space.", "Our own script averages the atoms' charges, and gives any maximum of the density on a bond between two like atoms of a non-metal or metalloid to those atoms.", "The remaining notes are on the crystal's structure and ground state.", "r²SCAN+rVV10 puts Cu's and Ag's filled d levels too high, so such a compound's gap is typically 1 to 2 eV too narrow, and can close."], "values": {"mean_charges_e": {"Cs": 0.86, "Ag": 0.56, "As": 1.01, "Br": -0.55}, "mean_basin_volumes_Å3": {"Cs": 37.8, "Ag": 18.7, "As": 15.9, "Br": 35.0}}, "structure": {"cell": {"a": 10.862}, "sites": [["Cs", "8c", 0.25, 0.25, 0.25], ["Ag", "4a", 0, 0, 0], ["As", "4b", 0.5, 0.5, 0.5], ["Br", "24e", 0.2558, 0, 0]], "relaxed_in": "r²SCAN+rVV10", "starting_structure": "a calculated one from the Materials Project"}, "ground_state": {"method": "r²SCAN+rVV10", "program": "our DFT code", "energy_above_hull_meV_per_atom": 1, "magnetic_order": "none"}, "run_times": {"this_property": ["Our DFT code, r²SCAN+rVV10 single point with Bader charges (10 atoms, 5×5×5 k-mesh): 28 s on 4 vCPUs (Intel Xeon)."]}}